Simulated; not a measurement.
{"step": "CH3OH* → CH3* + OH*", "covered_by": "PhMe*, 2 in the cell, or 1.1 a nm²", "abbreviations": {"PhMe": "toluene, C7H8"}, "face": "Mo(110)", "about": "Part of a network of reactions for the thermal atomic layer deposition of Mo on itself. The slab was cut from the crystal at rev-vdW-DF2's lattice (a = 3.149 Å), and is 6.7 Å thick, with its lowest 50% of atoms held. In rev-vdW-DF2's tests of this slab with Cl, CO and an adatom, a finer k-mesh than the energies' moved an energy of adsorption by up to 0.03 eV (1.5%), a wider cell (where the site was the same) by 0.02 eV (0.8%), and more held layers by 0.02 eV (0.9%), where the percentages are of those energies' mean size. ", "method": "Plane-wave PAW DFT in our DFT code. rev-vdW-DF2 made the structures and vibrations, from starts that learned potentials proposed, and r²SCAN+rVV10, optB88-vdW and RPBE are single points on those structures. optB88-vdW is close kin to rev-vdW-DF2, so their agreement shows little. RPBE has no dispersion, so it binds large fragments too weakly, to the slab and to each other. A star marks what is adsorbed. Energies are electronic, with no zero-point energy unless they say so. PET-MAD ran with D3 dispersion. The slab is Mo100, with its lowest 50 atoms held, in a cell of 1.75 nm² by 25 Å, with a dipole correction. Its k-mesh is 2×2 shifted for structures and 3×3 for energies, which are extrapolated from a Gaussian smearing of 0.2 eV. Each energy had a search for lower electronic states. rev-vdW-DF2's also tested for a magnet, and the other methods have spin only where it found one. In a bond or a structure the slab's atoms are marked (s) and the layer's (l), and z is from the slab's highest atom under the layer alone. Atoms count as bonded within 1.22 times the sum of their covalent radii plus 0.1 Å, and hollows of different stacking aren't told apart. Wavenumbers are with the slab held still, so by the reduced mass the stretch of a bond to one of its atoms is too low, by up to about half where that atom is much the lighter. The layer is held still too, so the stretch of a heavy atom's bond to one of its light atoms can be several times too low. The layer's copies are spectators, and whatever the equation names is added to them. Every structure has that same count, which stay whole on the slab but are arranged anew, and its energy is taken against the layer alone, as its own search arranged it, which needn't be the lowest way. What is added can squeeze the spectators into the rest of a small cell, which can cost more than on a wide face at this coverage. Only a metal atom that is added, bare or in a complex, may bond to spectators, and not if one of its ligands is their like. Any other bond to one counts as another species, and so as another step. Whether such a layer would form, or last at a process's temperature, isn't tested here. Each reactant and product is at its lowest found, in a cell of its own with the whole layer.", "the_layer_alone_in_rev-vdW-DF2": {"copies_by_their_bonds": {"C to 1 Mo (×3); C to 2 Mo (×2); C to 3 Mo": 2}}, "search": "The learned potential PET-MAD began 18 scans and 40 guesses with the bonds half made, tried tops in 112 further arrangements of the spectators, and refined the lowest. DFT tried 3 of its lowest paths, and a lower one may exist. Moves between sites, of the spectators too, are taken to be faster than the step.", "known_errors": ["Against 15 barriers of small molecules on Ru, Rh, Ir and NiAl, derived from measurements (three are those of functionals that match molecular beams, one of them RPBE), the mean absolute error was 0.41 eV (46% of the mean size) in rev-vdW-DF2, 0.50 (55%) in r²SCAN+rVV10, 0.35 (39%) in optB88-vdW and 0.16 (18%) in RPBE. On average rev-vdW-DF2 put the 7 from the gas 0.56 eV (77%) too low, the 5 splittings on the surface 0.29 eV (31%) too low and the 3 recombinations 0.28 eV (22%) too high. In rev-vdW-DF2, 29 differences between them of over 0.2 eV (0.87 on average) were 58% off, and 86% had the right sign. So rev-vdW-DF2 missed our pass mark (0.2 eV and 25%, with differences under 50% off and 85% right in sign). RPBE met it. Trends between faces are barely tested. No measured case had a halogen, a precursor or a large ligand, or was on Mo or a silicide.", "That check is of clean faces. Among spectators only two values were checked, water's binding among O on Ru and CO's barrier to burning among O on Rh (with 0.44 of a layer, against the measured 0.5), and the mean absolute error was 0.18 eV (20% of the mean size) in rev-vdW-DF2, 0.33 (37%) in r²SCAN+rVV10, 0.18 (21%) in optB88-vdW and 0.27 (30%) in RPBE. These are too few for a pass.", "A lower arrangement may exist. A fragment that is no step's reactant has seldom had such a start.", "Of 161 random states and tops on covered faces, a search twice as long from another seed found one lower by over 0.1 eV for 29 (18%), by 1.12 eV at most, and only a higher one for 25. It found one for 1 of the 2 that had none.", "In 14 random cases with no spin in the narrower cells, VASP's r²SCAN+rVV10 gave the saddles' heights over their two ends within 0.008 eV of this program's on average (1.0% of their mean size), and 0.04 eV at worst."], "outcome": "The top is a saddle that was converged on DFT's forces, with a negative curvature along its mode. DFT relaxations from its two sides gave the structures before and after it. Those could stop at 0.05 eV/Å, so either may be a shelf and no true minimum.", "top_above_the_reactants_eV": {"covered": {"rev-vdW-DF2": 0.93, "r²SCAN+rVV10": 0.9, "optB88-vdW": 0.89, "RPBE": 0.97, "range": "0.08 eV, 9% of their mean size (0.04 eV without RPBE)"}, "clean": {"rev-vdW-DF2": 1.03, "r²SCAN+rVV10": 1.15, "optB88-vdW": 1.02, "RPBE": 1.25}}, "top_above_the_free_molecule_eV": {"covered": {"rev-vdW-DF2": 0.18, "r²SCAN+rVV10": 0.05, "optB88-vdW": 0.1, "RPBE": 0.82, "range": "0.77 eV, 268% of their mean size (0.13 eV without RPBE)", "signs": "agree"}, "clean": {"rev-vdW-DF2": 0.19, "r²SCAN+rVV10": 0.19, "optB88-vdW": 0.15, "RPBE": 0.98}}, "top_above_the_products_eV": {"covered": {"rev-vdW-DF2": 2.91, "r²SCAN+rVV10": 3.09, "optB88-vdW": 2.79, "RPBE": 2.55, "range": "0.54 eV, 19% of their mean size (0.30 eV without RPBE)"}, "clean": {"rev-vdW-DF2": 2.99, "r²SCAN+rVV10": 3.33, "optB88-vdW": 2.93, "RPBE": 2.82}}, "reaction_energy_eV": {"covered": {"rev-vdW-DF2": -1.97, "r²SCAN+rVV10": -2.2, "optB88-vdW": -1.9, "RPBE": -1.58, "range": "0.62 eV, 32% of their mean size (0.30 eV without RPBE)", "signs": "agree"}, "clean": {"rev-vdW-DF2": -1.97, "r²SCAN+rVV10": -2.18, "optB88-vdW": -1.91, "RPBE": -1.57}}, "rise_of_the_top_from_the_clean_face_eV": {"rev-vdW-DF2": 0.0, "r²SCAN+rVV10": -0.14, "optB88-vdW": -0.05, "RPBE": -0.16, "range": "0.16 eV, of values near zero (0.14 eV without RPBE)", "signs": "too near zero to tell"}, "rates": {"about": "By transition-state theory, at kT/h over the highest in free energy of the top and the two sides, with no tunnelling, diffusion or count of equivalent paths. Where two fragments meet, a constant is per site, and is to be multiplied by both coverages. The adsorbate's atoms vibrate harmonically on a rigid slab, with imaginary modes and those under 50 cm⁻¹ raised to that, which understates the entropy of what is loosely bound. They leave out the layer's own vibrations and the entropy of its arrangements.", "°C": [200, 300, 400], "forward": {"rev-vdW-DF2_zero_point_change_to_the_top_eV": -0.16, "rev-vdW-DF2_prefactor_over_the_top_at_300_°C_per_s": "1.0e+13", "log10_rate_constant_per_s": {"rev-vdW-DF2": [4.7, 6.2, 7.3], "r²SCAN+rVV10": [5.0, 6.5, 7.6], "optB88-vdW": [5.1, 6.6, 7.6], "RPBE": [4.2, 5.9, 7.0], "range": [0.9, 0.7, 0.6], "range_without_RPBE": [0.4, 0.4, 0.3]}}, "backward": {"rev-vdW-DF2_zero_point_change_to_the_top_eV": -0.01, "rev-vdW-DF2_prefactor_over_the_top_at_300_°C_per_s": "2.4e+14", "log10_rate_constant_per_s": {"rev-vdW-DF2": [-16.6, -11.1, -7.3], "r²SCAN+rVV10": [-18.6, -12.8, -8.7], "optB88-vdW": [-15.4, -10.1, -6.4], "RPBE": [-12.8, -8.0, -4.6], "range": [5.8, 4.8, 4.1], "range_without_RPBE": [3.2, 2.7, 2.3]}}, "from_the_gas": {"about": "Of an ideal gas that is trapped at every collision, and then either leaves or takes this step, on 15 sites a nm². It assumes a free way to where the path begins, which may be a ready hole in the layer, so the real chance may be orders of magnitude lower.", "collisions_per_site_and_s_at_10_Pa": [14000.0, 13000.0, 12000.0], "log10_chance_per_collision_if_the_way_in_is_free": {"rev-vdW-DF2": [-3.9, -3.6, -3.3], "r²SCAN+rVV10": [-2.5, -2.4, -2.3], "optB88-vdW": [-3.0, -2.8, -2.7], "RPBE": [-10.7, -9.2, -8.1], "range": [8.2, 6.8, 5.8], "range_without_RPBE": [1.4, 1.2, 1.0]}}}, "in_rev-vdW-DF2": {"apart": {"CH3OH*": "O to 1 Mo", "CH3*": "C to 3 Mo", "OH*": "O to 3 Mo"}, "along_the_path": {"before": {"eV_against_the_top_on_the_structures_mesh": -0.87, "parting_C1–O5_Å": 1.46, "bonded": "O to 2 Mo"}, "top": {"eV_against_the_top_on_the_structures_mesh": 0.0, "parting_C1–O5_Å": 2.14, "bonded": "O to 2 Mo"}, "after": {"eV_against_the_top_on_the_structures_mesh": -2.46, "parting_C1–O5_Å": 3.73, "bonded": "C to 2 Mo; H to 1 Mo; O to 2 Mo"}}, "at_the_top": {"bonds_to_the_slab_Å": {"O5–Mo(s)": [2.19, 2.2]}, "own_bonds_Å": {"C1–H2": 1.09, "C1–H3": 1.09, "C1–H4": 1.09, "O5–H6": 0.98}, "bader_charge_e": -0.46, "bader_charges_e": {"C1": -0.01, "H2": 0.04, "H3": 0.04, "H4": 0.04, "O5": -1.09, "H6": 0.53}, "work_function_eV": {"the_layer_alone": 3.99, "with_it": 3.83}, "moment_of_the_cell_μB": 0.47, "wavenumbers_cm-1": "384i 66 80 84 160 252 323 521 536 608 722 810 1356 1360 3003 3167 3188 3459", "to_the_nearest_spectators_Å": ["H4–H(l) 2.79", "H3–H(l) 4.10"], "structure_Å": "C1 0.00 0.00 3.36; H2 -0.20 -0.93 2.83; H3 -0.82 0.47 3.91; H4 1.02 0.21 3.67; O5 -0.05 1.26 1.64; H6 -0.10 2.14 2.08; Mo(s) -1.43 1.18 -0.07; Mo(s) 1.31 1.10 -0.07; H(l) 2.49 -1.59 2.13; H(l) -4.42 1.30 2.14"}}, "notes": ["Some of the clean face's values are from a cell of another width."], "doubts": ["The barrier to getting through the layer from the gas has no estimate here, and may be what limits this step."], "run_times": ["a search for a fragment's layers with the learned potential PET-MAD (175 atoms): 1,630 s on 16 vCPUs (AMD EPYC).", "anneals by molecular dynamics, and relaxations with a learned potential, and not DFT (130 atoms): 56 s on one shared H100.", "relaxations with a learned potential, and not DFT (130 atoms): 2 s on one shared H100.", "rev-vdW-DF2 relaxation of a slab in our DFT code, 4 runs (130 atoms): 280 to 447 s each on 16 vCPUs (AMD EPYC).", "rev-vdW-DF2 single point on a slab in our DFT code, with a search for lower electronic states, 3 runs (130 to 136 atoms): 67 to 950 s each on 16 vCPUs (AMD EPYC).", "a search for a fragment's poses with the learned potential PET-MAD (106 atoms): 229 s on 16 vCPUs (AMD EPYC).", "a search for a step's saddles with the learned potential PET-MAD, 2 runs (106 to 136 atoms): 2,174 to 2,821 s each on 16 vCPUs (AMD EPYC).", "a search for a fragment's poses among spectators with the learned potential PET-MAD (136 atoms): 488 s on 16 vCPUs (Intel Xeon).", "rev-vdW-DF2 search for a saddle and its ends in our DFT code, with the learned potential PET-MAD choosing the steps, 2 runs (136 atoms): 3,374 to 5,174 s each on 16 vCPUs (AMD EPYC, Intel Xeon).", "r²SCAN+rVV10 single point on a slab in our DFT code, with a search for lower electronic states (130 atoms): 367 s on 16 vCPUs (AMD EPYC).", "optB88-vdW single point on a slab in our DFT code, with a search for lower electronic states (130 atoms): 108 s on 16 vCPUs (AMD EPYC).", "RPBE single point on a slab in our DFT code, with a search for lower electronic states (130 atoms): 120 s on 16 vCPUs (Intel Xeon).", "r²SCAN+rVV10 single point on a slab in our DFT code, with a search for lower electronic states, 2 runs (136 atoms): 301 to 681 s each on 32 vCPUs (AMD EPYC, Intel Xeon).", "optB88-vdW single point on a slab in our DFT code, with a search for lower electronic states, 2 runs (136 atoms): 190 to 893 s each on 32 vCPUs (AMD EPYC, Intel Xeon).", "RPBE single point on a slab in our DFT code, with a search for lower electronic states, 2 runs (136 atoms): 165 to 275 s each on 32 vCPUs (AMD EPYC, Intel Xeon).", "rev-vdW-DF2 force constants of an adsorbate by finite differences in our DFT code, 2 runs (136 atoms): 2,195 to 4,642 s each on 16 vCPUs (Intel Xeon).", "rev-vdW-DF2 single point on a slab in our DFT code, with a search for lower electronic states (136 atoms): 402 s on 32 vCPUs (AMD EPYC)."]}